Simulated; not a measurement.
{"formula": "MgNb2O4", "space_group": "Pbcm", "property": "refractive index and optical absorption", "method": {"name": "r²SCAN by independent particles, moved to HSE06's gap, without excitons, local fields, phonons or spin–orbit coupling", "program": "dft", "known_error": "In our tests on 54 crystals with direct gaps over 1.2 eV, it missed the refractive index measured below the gap by 3% on average, while Abbe numbers were about a quarter too high, and absorption near the edge was often only half the measured."}, "notes": ["The onsets share the error of HSE06's gap. In our tests on 25 oxides of early transition metals to which it gave 2 to 4 eV, HSE06 missed the measured gap, mostly an edge of absorption, by 0.4 eV on average, and was usually too wide.", "The remaining notes are on the crystal's structure and ground state.", "The crystal lies 37 meV per atom above another structure of this formula, one from our own calculations in space group Pnnm.", "The gap in r²SCAN is typically 20 to 30% too narrow, by our tests."], "structure": {"cell": {"a": 4.997, "b": 11.007, "c": 5.773}, "sites": [["Mg", "4d", 0.1876, 0.0034, 0.25], ["Nb", "4c", 0.344, 0.25, 0], ["Nb", "4d", 0.1603, 0.7443, 0.25], ["O", "4d", 0.477, 0.866, 0.25], ["O", "4d", 0.4948, 0.1298, 0.25], ["O", "8e", 0.0082, 0.1267, 0.5032]], "relaxed_in": "r²SCAN", "starting_structure": "a guess, made by putting other elements into another crystal's structure, and relaxing or resizing it with learned potentials"}, "values": {"refractive_index_at_long_wavelengths": 2.75, "electronic_permittivity": 7.56, "refractive_index_at_589_nm": 3.09, "refractive_index_at_589_nm_by_polarisation": {"along a": 3.47, "along b": 2.16, "along c": 3.46}, "birefringence_at_long_wavelengths": 0.911, "birefringence_at_589_nm": 1.308, "abbe_number": null, "onset_of_direct_absorption_at_1_per_μm_eV": 2.41, "onset_above_band_gap_eV": 0.4, "onset_of_direct_absorption_at_10_per_μm_eV": 2.66, "direct_absorption_at_589_nm_per_μm": 0, "efficiency_of_an_ideal_solar_cell_0.5_μm_thick_by_direct_absorption_percent": 11.7}, "ground_state": {"method": "r²SCAN", "program": "dft", "energy_above_hull_meV_per_atom": 37, "magnetic_order": "none"}, "notes_on_the_results": {"notes": ["Every transition is moved up by 0.56 eV, which makes the least direct gap 2.33 eV, as in HSE06. The band gap in HSE06 is 2.01 eV, and without phonons nothing is absorbed between the two.", "The transition across r²SCAN's least direct gap, at Γ, is forbidden or nearly so: its Kane energy 2|p|²/m is under 0.01 eV. The first transition at that point whose mean Kane energy is 1 eV or more lies 0.09 eV higher.", "Some polarisation reaches 1 per μm at 2.41 eV, and at 2.76 eV all of them do, a spread of 0.36 eV. By axis, it is first reached at 2.41 eV along a, 2.76 eV along b and 2.41 eV along c.", "Up to 9 eV, the mean ε₂, smoothed, has peaks of 11 at 4.2 eV and 5.7 at 6.2 eV.", "The mean index rises by 0.4957 from 656 to 486 nm, for an Abbe number of 4.2, which doesn't count, since the crystal absorbs at or near those wavelengths.", "Sunlight (AM1.5G) offers 14.3 mA/cm² above the band gap of 2.01 eV, of which a film 500 nm thick on a mirror, with no reflection at its front, absorbs 7.5 by direct transitions. With only the radiative loss of a perfect absorber with that gap, a film's efficiency would be 11.7%. With so indirect a gap a real film also absorbs with a phonon's help, as silicon does, and could be far more efficient."]}, "run_times": {"this_property": ["HSE06 single point with band energies (28 atoms, 64 k-points, bands at 2 k-points): 67 s on 16 vCPUs (AMD EPYC).", "r²SCAN single point with independent-particle optics, 2 runs (28 atoms, 60 k-points): 35 s (1 k-point for the optics, 78 empty bands) and 14 min (114 empty bands) on 4 vCPUs (AMD EPYC).", "Together these used 76 vCPU-minutes."]}}